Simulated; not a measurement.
{"material": "amorphous C₄₇Si₄₆H₇ at 2.672 g/cm³", "nominal_atomic_percent": {"C": 47.0, "H": 7.0, "Si": 46.0}, "how_its_cells_were_made": "Learned potentials (NEPs) cooled 6 melts of about 105 atoms (starting temperature 3700 to 4000 K) at 33 to 140 K/ps, at the stated density. Of several coolings of each, the amorphous one of lowest energy was annealed by the learned potential PET-MAD. The amorphous ones were 1 from NEP89 and 5 from the NEP fitted to PBEsol. VASP, in r²SCAN+rVV10 without spin, then relaxed each glass's atoms at 0 K. Springs hindered gas molecules from forming while it was hot. The density is an input. So fast a quench leaves far more dangling bonds than a real film has, and the composition may really crystallise or unmix.", "cell": "Number 4 of 6. One cell's values scatter about the glass's.", "atoms_in_the_cell": {"C": 50, "H": 8, "Si": 49}, "structure": {"method": "A learned potential's quench, last relaxed in r²SCAN+rVV10 by our DFT code.", "cubic_cell_side_angstrom": 10.724, "positions_angstrom": {"C": [[0.41, 4.75, 5.87], [5.07, 1.74, 6.77], [0.35, 6.76, 0.53], [5.8, 4.63, 8.72], [0.36, 3.58, 0.39], [0.07, 1.02, 6.69], [6.4, 0.33, 4.19], [1.38, 3.06, 8.39], [8.37, 5.08, 1.05], [7.83, 2.8, 9.39], [3.13, 2.24, 0.1], [2.6, 3.28, 5.46], [0.78, 1.0, 10.4], [7.86, 2.33, 6.21], [3.28, 6.53, 4.69], [10.58, 9.6, 1.84], [5.68, 3.72, 0.73], [7.99, 10.4, 7.82], [8.57, 10.31, 0.05], [1.6, 8.55, 6.48], [2.38, 9.4, 3.7], [2.97, 5.08, 10.32], [2.71, 0.05, 8.3], [4.43, 2.76, 3.54], [0.45, 9.17, 9.32], [9.05, 2.38, 8.94], [5.8, 9.43, 9.88], [0.55, 6.21, 8.43], [1.45, 1.47, 2.72], [8.47, 5.31, 4.32], [9.61, 7.59, 6.08], [7.01, 10.15, 6.92], [1.89, 4.39, 2.61], [0.47, 6.94, 3.66], [5.71, 6.71, 0.13], [3.11, 7.1, 1.74], [5.7, 7.18, 7.86], [8.43, 7.63, 1.95], [3.08, 10.04, 0.72], [0.28, 4.34, 2.76], [8.38, 7.44, 9.47], [6.46, 7.68, 5.07], [5.57, 4.67, 5.78], [8.24, 5.5, 7.0], [5.14, 8.83, 2.4], [3.04, 7.81, 9.41], [4.48, 9.41, 5.79], [3.01, 5.6, 7.39], [5.84, 5.74, 2.93], [5.77, 0.91, 1.2]], "H": [[2.74, 0.72, 5.75], [9.36, 8.28, 6.9], [9.49, 1.93, 2.16], [10.68, 9.64, 4.51], [7.43, 0.28, 3.81], [6.75, 2.85, 2.91], [10.58, 0.67, 5.67], [5.43, 10.24, 9.24]], "Si": [[4.49, 3.08, 5.52], [5.9, 8.57, 6.63], [3.81, 0.28, 6.71], [2.33, 5.14, 5.75], [2.23, 1.6, 9.24], [1.04, 10.13, 7.58], [4.99, 5.04, 10.34], [4.98, 2.17, 10.72], [5.0, 7.03, 1.81], [0.07, 2.63, 2.06], [2.21, 3.84, 0.69], [8.08, 6.75, 5.48], [2.32, 6.73, 0.14], [5.23, 6.16, 4.65], [10.13, 5.89, 6.98], [5.69, 9.28, 4.16], [6.6, 1.02, 5.94], [7.55, 3.47, 0.42], [2.17, 0.94, 0.97], [2.08, 7.21, 7.83], [5.08, 9.97, 0.85], [2.54, 2.88, 3.6], [10.46, 10.25, 10.67], [3.22, 8.9, 2.22], [4.98, 7.8, 9.47], [1.01, 10.36, 3.14], [0.0, 2.57, 9.68], [6.04, 2.7, 8.51], [10.37, 5.23, 4.21], [8.65, 9.6, 1.83], [5.63, 1.47, 2.97], [7.73, 9.36, 9.44], [1.97, 4.81, 8.72], [8.99, 1.39, 7.35], [10.3, 5.08, 1.08], [7.71, 6.78, 0.35], [2.97, 8.52, 5.19], [5.49, 3.96, 2.54], [7.56, 4.14, 5.87], [7.23, 6.18, 8.35], [10.4, 7.39, 9.58], [7.69, 0.96, 1.05], [10.44, 7.7, 2.04], [7.78, 5.92, 2.73], [4.9, 5.5, 7.38], [0.3, 8.17, 5.11], [1.04, 2.88, 6.55], [2.25, 6.26, 3.14], [2.4, 9.48, 9.74]]}}, "density": {"method": "It's an input.", "g_per_cm3": 2.67}, "pressure": {"method": "The static pressure at that density, in r²SCAN+rVV10 by our DFT code.", "known_error": "It was within 1.5 GPa of VASP's in 19 films. It depends on the quench, and isn't a prediction of a deposited film's stress.", "gpa": -7.2}, "thermal_conductivity": {"method": "Calculated by the harmonic theory of Allen and Feldman, in r²SCAN+rVV10 without spin, by our plane-wave PAW DFT code. That relaxed the cell's atoms again at its volume, to 0.003 eV/Å, and found its force constants by perturbation theory, at 500 eV and the k-point (¼, ¼, ¼). They were interpolated to 4×4×4 wavevectors, with the long-ranged forces of the Born charges. A mode's diffusivity sums its couplings to the others by the heat flux, and we gave that sum's delta function a Gaussian's standard deviation of 1.7 meV, which is four spacings of the lower half of the modes. The modes have Bose–Einstein statistics, and the structure is frozen at every temperature. Anharmonicity, the long free paths of sound waves, any electrons' heat and a film's interfaces are left out.", "known_error": "It failed its check, and can read far too low. For 17 films of silicon nitride, silicon and carbon at room temperature, it gave a median 0.7 of the measured value, and 0.4 to 1.0 for eight in ten. It told them apart no better than one constant does. Hydrogenated silicon came out at a third of the measured value, and a bulk diamond-like carbon at under a tenth. Three carbon films read 0.8 to 1.5 at room temperature, and 0.4 to 0.9 at 100 K.", "cautions": ["Some of these results are doubtful; see the notes after them."], "at_300_k_w_per_m_k": 1.36, "along_x_y_and_z_at_300_k_w_per_m_k": [1.33, 1.43, 1.3], "by_temperature_w_per_m_k": {"100 K": 0.533, "150 K": 0.853, "200 K": 1.08, "250 K": 1.24, "300 K": 1.36, "400 K": 1.5, "500 K": 1.58, "600 K": 1.63}, "notes_on_the_results": {"cautions": ["In this cell, halving or doubling the Gaussian changes the value at 300 K by 12%.", "In this cell, halving or doubling the Gaussian changes the value at 100 K by 25%."]}}, "dielectric_response": {"method": "Perturbation theory in r²SCAN+rVV10 by our DFT code, on a shifted 2×2×2 mesh, with the ions' part from the harmonic modes at Γ. One soft mode can dominate that part in a cell.", "known_error": "These weren't checked against measurements, and defect levels in a quenched cell's gap can inflate them. In 16 cells the electronic constant was a median 7% above that of a method in VASP, and the static one 11%.", "electronic_dielectric_constant": 7.38, "static_dielectric_constant": 11.9, "mean_born_charges_e": {"C": -2.51, "H": -0.37, "Si": 2.62}}, "run_times": ["r²SCAN+rVV10 relaxation, perturbation theory with a field and Allen–Feldman sums in our DFT code (107 atoms): 691 s on 16 vCPUs (AMD EPYC)."]}